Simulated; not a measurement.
{"formula": "Sr2La4Sn3O2", "space_group": "I4/mmm", "property": "band gap", "method": {"name": "HSE06, without phonons or spin–orbit coupling, but for the values that name the coupling", "program": "dft", "known_error": "In our tests HSE06 closed several narrow gaps, of up to 0.3 eV, and an optical one of 0.75 eV. A zero can also be false where the real crystal has a lower symmetry."}, "notes": ["The calculation keeps the crystal's symmetry, so it could miss a gap that needs orbitals or charges to order, or atoms to pair."], "structure": {"cell": {"a": 5.01, "c": 26.35}, "sites": [["Sr", "4e", 0, 0, 0.3013], ["La", "8g", 0, 0.5, 0.0858], ["Sn", "2a", 0, 0, 0], ["Sn", "4e", 0, 0, 0.1707], ["O", "4e", 0, 0, 0.4021]], "relaxed_in": "r²SCAN", "starting_structure": "a calculated one from the Alexandria database"}, "values": {"band_gap_eV": 0.0, "band_gap_with_spin_orbit_eV": 0.0}, "ground_state": {"method": "r²SCAN", "program": "dft", "energy_above_hull_meV_per_atom": 44, "band_gap_eV": 0.0, "band_gap_with_spin_orbit_eV": 0.0, "magnetic_order": "none"}, "notes_on_the_results": {"notes": ["The valence and conduction bands overlap, by at least 0.36 eV.", "When HSE06 is made self-consistent with spin–orbit coupling, any gap is still under 0.05 eV."]}, "run_times": {"this_property": ["HSE06 single point with band energies (11 atoms, 49 k-points, bands at 11 k-points): 31 s on 16 vCPUs (AMD EPYC).", "HSE06+SOC single point with band energies (11 atoms, 49 k-points, bands at 3 k-points): 1.9 min on 32 vCPUs (AMD EPYC).", "Together these used 69 vCPU-minutes."]}}